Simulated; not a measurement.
{"formula": "Zn2InSbO6", "space_group": "R3", "property": "large polarons", "method": {"name": "r²SCAN, by Fröhlich's model and Feynman's solution of it, from the band masses, the Born charges and the vibrations at Γ", "program": "dft", "known_error": "In our tests on six simple semiconductors and halides, the electrons' coupling lay within 20% of the value that follows from measurements in five (listed by Devreese, arXiv:cond-mat/0004497) and was half of it in CuCl (whose measured phonon we took from memory), and holes, edges of d or f bands and compounds of Pb, Bi or Po weren't tested."}, "notes": ["Spin–orbit coupling is left out. Where an edge is made of the levels of In or Sb, other than s levels, it can change that carrier's mass severalfold, and the other values change with the mass.", "Masses are in electron masses, at the polar phonons' energy from each band edge, and α is the Fröhlich coupling. The model leaves out short-range forces, which can trap a carrier whatever its α.", "Here k is in the reciprocal vectors of the cell that is given.", "The remaining notes are on the crystal's structure and ground state.", "The gap of an oxide of Zn, Cd, In or tetravalent Sn in r²SCAN is often half the real one."], "caution": "Some of these results are doubtful; see the notes after them.", "values": {"electron_frohlich_coupling": 1.23, "electron_polaron_binding_meV": 76, "electron_polaron_mass_m_e": 0.29, "hole_frohlich_coupling": 5.52, "hole_polaron_binding_meV": null, "hole_polaron_mass_m_e": null, "mean_longitudinal_polar_phonon_meV": 61}, "structure": {"cell": {"a": 5.281, "c": 14.074}, "sites": [["Zn", "3a", 0, 0, 0], ["Zn", "3a", 0, 0, 0.4951], ["In", "3a", 0, 0, 0.218], ["Sb", "3a", 0, 0, 0.7113], ["O", "9b", 0.0022, 0.7089, 0.6197], ["O", "9b", 0.0271, 0.339, 0.7808]], "relaxed_in": "r²SCAN", "starting_structure": "a calculated one, made by putting other elements into a structure from the Materials Project or the Crystallography Open Database and relaxing it with the learned potential PET-OMat"}, "ground_state": {"method": "r²SCAN", "program": "dft", "energy_above_hull_meV_per_atom": 13, "magnetic_order": "none"}, "notes_on_the_results": {"notes": ["ε∞ is 4.30 and ε₀ is 15.6, and 1/ε∞ − 1/ε₀, as a mean over directions, is 0.166. The longitudinal polar modes that screen most lie between 30 and 88 meV.", "Electrons, at Γ: the conductivity mass is 0.23, and α uses ⟨√m⟩² = 0.23. Summed over the polar modes, α is 1.23, and with a mean phonon of 61 meV the length √(ħ/2mω) is 16.5 Å. The polaron is bound by 75.6 meV, and its mass is 0.29.", "Holes, at a point near k = (0, 0, 0.16): the conductivity mass is 4.6, and α uses ⟨√m⟩² = 4.5, over 2 bands. Summed over the polar modes, α is 5.52, and with a mean phonon of 60 meV the length √(ħ/2mω) is 3.8 Å. The polaron is bound by 366 meV, and its mass is 32. The bands' mixing, which is left out, would make the polaron heavier. By direction and band, the masses run from about 1.0 to 12 or more, so one mass stands for them only roughly. The polaron's binding and mass count as no value, since so strongly coupled a carrier may well trap itself and hop, which a large polaron's model doesn't describe."]}, "run_times": {"this_property": ["r²SCAN DFPT Γ-point phonons, permittivity and Born charges with their ground state (10 atoms, 5×5×5 k-mesh, further k-points of its own for the field's response): 33 s on 16 vCPUs (AMD EPYC).", "r²SCAN single point with band energies, 5 runs (10 atoms, 98 k-points): from 6 s (bands at 7 k-points) to 19 s (bands at 133 k-points) on 4 vCPUs (AMD EPYC), summing to 56 s.", "Together these used 13 vCPU-minutes."]}}